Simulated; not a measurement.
{"material": "amorphous SiO₂/largely crystalline HfO₂ with an oxide layer of 50% Lu and 50% Pm", "family": "dipole layers between amorphous silica and largely crystalline hafnia", "design": {"dopant": "Lu", "codopant": "Pm", "share": 50}, "added_cations_1e14_per_cm2": {"Lu": 3.63, "Pm": 3.63}, "method": "Learned potentials made this structure. NEP89 quenched the two films, and PET-MAD relaxed them, and then, with every mass set to 25 u, melted the middle of the stack at 5000 K, held it at 3200 K for 4.5 ps, cooled it to 1400 K in 9 ps and then to 100 K, and relaxed it. r²SCAN in our DFT code at 500 eV (PAW, Γ point, dipole correction) then relaxed it for up to 12 steps, towards 0.12 eV/Å. Atoms tagged 0 stayed where the potentials put them, and those tagged 2 moved as one body. The undoped stacks' and crystalline oxides' values were calculated beforehand in our DFT code, with the same PAW files. A threshold shift is the vacuum step of a blank, which is the same stack with a layer of HfO₂, less this stack's. The learned potential is poor for open 4f shells, so it melted La in place of Pm, and only the DFT relaxation tells the two apart. There Pm is trivalent, with its 4f electrons held in the core, so their levels are left out of the gap.", "check_against_measurements": "This method missed its check: for six elements, differences between mean shifts were 0.32 V off, where 0.25 was allowed and predicting no change gives 0.44. That supports a large change's direction, and not its size. The other quantities are unchecked. No measured shift was compared for Lu. No measured shift was compared for Pm.", "limits": "There is no silicon channel, gate metal or fixed charge, and the layer was put at the interface by hand. The potentials have no explicit long-range electrostatics. PET-MAD's energies favour large dipoles more than r²SCAN's do, so it probably exaggerates differences between layers. The slab's free faces can set its gap. The melt's height is fixed by an assumed volume for each oxide, which the added thickness mostly repeats.", "note": "This is one small glass. Its step scatters from glass to glass by 0.6 to 1.2 V, depending on the layer, so only the mean of many is a prediction. A state's shares are as our DFT code divides it among the atoms, and another division would give other shares.", "caution": "Some of these results are doubtful; see the notes after them.", "zero_of_the_shifts": "The blank only adds HfO₂ to HfO₂, which should shift nothing, yet its vacuum step lies 0.26 ± 0.05 V from that of the stack with no layer, for an unknown cause. So the zero of these shifts is unsure by about that much, and those from the blank were mostly more negative than the measured ones.", "threshold_shift_of_all_cells_V": {"mean": -0.48, "standard_error": 0.073, "cells": 127, "mean_from_the_stack_with_no_layer": -0.215}, "left_out_of_the_mean_because": "the gap was under 0.2 eV", "r2SCAN": {"vacuum_step_hafnia_less_silica_eV": -3.998, "slab_gap_eV": 0.032, "highest_filled_state_shares": {"Si": 0.05, "O": 0.95, "Hf": 0.0, "Lu": 0.0, "Pm": 0.0}, "lowest_empty_state_shares": {"Si": 0.0, "O": 0.41, "Hf": 0.59, "Lu": 0.0, "Pm": 0.01}, "threshold_shift_V": 2.081, "largest_force_left_eV_per_angstrom": 0.111, "dopants": {"Lu": {"effective_coordination_number": 5.13, "oxygen_bond_angstrom": 2.18, "share_of_its_oxygens_on_Si": 0.5, "share_of_its_oxygens_on_Hf": 0.39}, "Pm": {"effective_coordination_number": 5.31, "oxygen_bond_angstrom": 2.352, "share_of_its_oxygens_on_Si": 0.37, "share_of_its_oxygens_on_Hf": 0.58}}, "Si_O_Si_bridges": 41, "oxygens_on_one_Si": 14, "O_O_bonds": 0}, "structure_from_the_learned_potentials": {"cell_angstrom": [10.5, 10.5, 29.0], "elements": "Si Si O O Si O Si O O O O O Si O O O Si O O O O Si O O Si O O O O O Si O O O O O O Si O O Si O O O Si O O O O O O Si O Si O O O Si O Si Si O Si Si Si Si Si O Si O Si O O O O Hf O Hf O O Hf O O Hf Hf Hf O Hf Hf O Hf O O O O O O O O Hf Hf O O O Hf Hf O Hf O O O O O Hf O O Hf Hf O O O Hf O O O O O Hf O O O Hf Hf O O O O Hf Hf Hf O O O O O Lu O O O O Lu Pm Pm O O O O O Lu O Lu O Pm Pm", "tags": "11101100101010010100111100111001100011101110011100100000011110100000011022212222111112112111122221212221221222112112221111211121112221221121212111111111111111111111", "positions_angstrom": [[9.633, 8.16, 11.341], [4.179, 5.336, 16.583], [9.606, 7.739, 9.814], [8.092, 8.083, 7.618], [0.104, 2.539, 8.899], [10.124, 3.798, 13.306], [3.524, 4.917, 7.644], [3.116, 3.634, 6.699], [10.014, 9.746, 11.48], [4.098, 6.416, 5.152], [3.612, 3.259, 11.137], [0.769, 2.7, 5.723], [0.504, 0.224, 10.638], [2.774, 8.664, 6.122], [2.64, 6.227, 7.285], [7.498, 1.474, 9.718], [5.498, 5.743, 5.784], [0.144, 3.584, 10.082], [1.29, 6.825, 5.196], [4.812, 10.078, 5.716], [3.901, 8.491, 10.177], [3.417, 4.907, 10.806], [0.265, 7.36, 12.202], [1.629, 9.781, 9.952], [6.309, 0.128, 5.91], [5.06, 5.32, 7.29], [7.107, 8.89, 14.189], [2.137, 5.19, 11.714], [3.301, 4.757, 9.214], [6.863, 2.955, 7.353], [2.055, 2.389, 6.679], [5.126, 2.167, 9.057], [2.99, 7.83, 12.556], [10.346, 6.828, 7.537], [1.585, 2.335, 8.237], [8.13, 5.674, 8.631], [9.19, 1.458, 14.272], [7.215, 1.392, 11.325], [5.732, 1.963, 11.618], [6.619, 6.899, 5.728], [8.793, 2.861, 13.527], [10.228, 1.056, 9.501], [5.549, 8.295, 12.19], [3.594, 10.123, 8.151], [2.75, 7.057, 5.891], [9.565, 7.182, 16.462], [4.496, 6.078, 11.165], [7.235, 10.388, 11.928], [6.418, 1.572, 5.151], [9.166, 7.465, 5.296], [8.213, 2.428, 12.084], [3.431, 10.082, 6.544], [10.021, 4.987, 5.786], [7.791, 7.989, 6.011], [2.642, 0.963, 6.181], [6.151, 4.342, 5.177], [6.517, 0.387, 7.495], [1.508, 7.573, 13.208], [1.114, 1.211, 11.788], [3.221, 9.875, 9.689], [4.522, 2.021, 10.553], [9.66, 3.036, 7.706], [4.238, 7.651, 11.518], [9.029, 7.041, 8.457], [10.364, 6.546, 5.926], [6.956, 3.012, 5.72], [6.589, 1.735, 8.38], [8.534, 3.008, 5.324], [9.867, 3.431, 6.131], [1.997, 2.736, 14.437], [6.999, 8.905, 12.583], [7.341, 9.453, 5.458], [5.969, 7.324, 23.843], [8.361, 9.073, 21.836], [3.161, 0.324, 23.791], [5.634, 3.794, 18.547], [5.64, 2.074, 22.032], [9.778, 0.32, 22.321], [5.968, 0.325, 23.843], [3.112, 9.075, 21.834], [0.065, 7.267, 18.341], [1.74, 3.798, 19.926], [1.329, 5.632, 18.141], [2.991, 2.051, 19.664], [0.288, 3.84, 18.436], [7.113, 9.073, 23.421], [4.221, 9.074, 18.071], [8.22, 2.172, 19.749], [4.527, 7.324, 22.316], [4.101, 5.468, 18.28], [2.836, 9.098, 19.677], [1.621, 6.496, 14.397], [9.433, 7.326, 20.118], [5.64, 5.573, 22.031], [3.111, 2.075, 21.834], [0.719, 0.321, 23.847], [3.111, 5.577, 21.834], [2.994, 0.323, 15.694], [8.409, 3.825, 23.795], [8.008, 5.6, 19.845], [1.864, 5.571, 23.421], [5.968, 3.825, 23.845], [0.389, 9.073, 22.033], [4.523, 1.994, 18.096], [7.114, 5.573, 23.422], [1.864, 2.072, 23.421], [6.774, 8.808, 18.0], [7.113, 2.073, 23.422], [0.719, 3.822, 23.849], [3.16, 3.824, 23.79], [1.465, 8.921, 17.88], [4.196, 7.343, 20.103], [8.361, 2.075, 21.837], [5.458, 7.326, 18.51], [7.327, 2.87, 17.914], [3.161, 7.324, 23.792], [9.777, 7.322, 22.322], [4.528, 3.825, 22.317], [6.988, 0.426, 19.581], [9.532, 3.797, 20.172], [6.943, 3.851, 20.14], [2.667, 5.617, 19.78], [0.389, 5.572, 22.035], [4.245, 0.292, 20.096], [1.3, 8.944, 14.106], [1.655, 7.389, 19.911], [0.388, 2.072, 22.036], [5.647, 0.18, 18.133], [4.278, 3.709, 20.135], [1.739, 0.341, 19.704], [0.721, 7.322, 23.846], [1.866, 9.071, 23.42], [9.777, 3.822, 22.322], [9.419, 9.115, 18.3], [8.41, 7.324, 23.796], [8.41, 0.322, 23.794], [9.68, 2.022, 18.309], [8.062, 9.081, 19.777], [4.528, 0.325, 22.318], [0.203, 0.212, 18.349], [5.639, 9.075, 22.031], [1.814, 2.306, 17.86], [8.361, 5.576, 21.836], [9.312, 5.46, 18.333], [6.879, 7.353, 20.035], [8.582, 1.998, 16.305], [8.184, 7.948, 12.017], [4.699, 6.857, 16.343], [2.83, 4.685, 16.065], [10.099, 3.884, 16.4], [1.021, 4.56, 14.889], [2.879, 8.624, 15.881], [8.359, 9.2, 15.959], [9.469, 0.311, 20.164], [3.711, 0.626, 10.609], [6.885, 0.564, 16.62], [6.666, 5.65, 18.168], [5.246, 4.115, 16.448], [3.211, 2.386, 16.184], [7.887, 3.561, 14.698], [1.125, 3.381, 11.79], [10.133, 0.335, 16.392], [8.157, 5.318, 16.253], [0.933, 0.683, 14.118]]}, "structure_after_r2SCAN": {"cell_angstrom": [10.5, 10.5, 29.0], "elements": "Si Si O O Si O Si O O O O O Si O O O Si O O O O Si O O Si O O O O O Si O O O O O O Si O O Si O O O Si O O O O O O Si O Si O O O Si O Si Si O Si Si Si Si Si O Si O Si O O O O Hf O Hf O O Hf O O Hf Hf Hf O Hf Hf O Hf O O O O O O O O Hf Hf O O O Hf Hf O Hf O O O O O Hf O O Hf Hf O O O Hf O O O O O Hf O O O Hf Hf O O O O Hf Hf Hf O O O O O Lu O O O O Lu Pm Pm O O O O O Lu O Lu O Pm Pm", "tags": "11101100101010010100111100111001100011101110011100100000011110100000011022212222111112112111122221212221221222112112221111211121112221221121212111111111111111111111", "positions_angstrom": [[9.792, 8.103, 11.338], [4.364, 5.194, 16.364], [9.628, 7.784, 9.807], [8.092, 8.083, 7.618], [0.096, 2.502, 8.88], [10.25, 3.837, 13.163], [3.524, 4.917, 7.644], [3.116, 3.634, 6.699], [10.165, 9.69, 11.542], [4.098, 6.416, 5.152], [3.714, 3.205, 11.136], [0.769, 2.7, 5.723], [0.578, 0.161, 10.606], [2.774, 8.664, 6.122], [2.64, 6.227, 7.285], [7.536, 1.445, 9.678], [5.498, 5.743, 5.784], [0.146, 3.525, 10.088], [1.29, 6.825, 5.196], [4.812, 10.078, 5.716], [4.007, 8.427, 10.121], [3.54, 4.862, 10.802], [0.49, 7.271, 12.1], [1.702, 9.699, 9.955], [6.309, 0.128, 5.91], [5.06, 5.32, 7.29], [7.159, 8.934, 14.159], [2.313, 5.139, 11.807], [3.291, 4.735, 9.228], [6.863, 2.955, 7.353], [2.055, 2.389, 6.679], [5.148, 2.147, 9.078], [3.237, 7.76, 12.534], [10.346, 6.828, 7.537], [1.585, 2.335, 8.237], [8.13, 5.674, 8.631], [9.5, 1.438, 14.058], [7.303, 1.333, 11.274], [5.805, 1.839, 11.64], [6.619, 6.899, 5.728], [8.982, 2.829, 13.368], [10.271, 0.996, 9.495], [5.775, 8.209, 12.055], [3.594, 10.123, 8.151], [2.75, 7.057, 5.891], [9.657, 7.001, 16.272], [4.664, 5.999, 11.114], [7.414, 10.324, 11.854], [6.418, 1.572, 5.151], [9.166, 7.465, 5.296], [8.291, 2.403, 11.992], [3.431, 10.082, 6.544], [10.021, 4.987, 5.786], [7.791, 7.989, 6.011], [2.642, 0.963, 6.181], [6.151, 4.342, 5.177], [6.517, 0.387, 7.495], [1.727, 7.493, 13.107], [1.227, 1.157, 11.735], [3.288, 9.809, 9.678], [4.595, 1.937, 10.572], [9.66, 3.036, 7.706], [4.438, 7.583, 11.426], [9.029, 7.041, 8.457], [10.364, 6.546, 5.926], [6.956, 3.012, 5.72], [6.589, 1.735, 8.38], [8.534, 3.008, 5.324], [9.867, 3.431, 6.131], [2.122, 2.609, 14.252], [7.169, 8.866, 12.548], [7.341, 9.453, 5.458], [6.16, 7.145, 23.606], [8.553, 8.894, 21.599], [3.353, 0.144, 23.554], [5.851, 3.63, 18.296], [5.832, 1.895, 21.796], [9.97, 0.141, 22.085], [6.16, 0.145, 23.607], [3.303, 8.896, 21.597], [0.229, 7.073, 18.1], [1.958, 3.633, 19.715], [1.534, 5.472, 17.93], [3.212, 1.892, 19.408], [0.522, 3.654, 18.204], [7.304, 8.894, 23.184], [4.414, 8.924, 17.837], [8.439, 2.016, 19.504], [4.718, 7.145, 22.08], [4.31, 5.284, 18.068], [3.031, 8.929, 19.434], [1.868, 6.498, 14.389], [9.617, 7.155, 19.889], [5.832, 5.394, 21.794], [3.302, 1.896, 21.598], [0.911, 0.141, 23.61], [3.302, 5.398, 21.598], [3.117, 0.194, 15.496], [8.601, 3.646, 23.559], [8.185, 5.45, 19.615], [2.056, 5.392, 23.185], [6.16, 3.646, 23.608], [0.581, 8.893, 21.797], [4.773, 1.829, 17.852], [7.305, 5.394, 23.185], [2.056, 1.892, 23.185], [6.98, 8.638, 17.767], [7.305, 1.894, 23.185], [0.91, 3.643, 23.613], [3.351, 3.644, 23.553], [1.66, 8.71, 17.617], [4.386, 7.171, 19.865], [8.552, 1.896, 21.6], [5.639, 7.175, 18.264], [7.604, 2.802, 17.671], [3.352, 7.145, 23.556], [9.968, 7.142, 22.085], [4.719, 3.646, 22.081], [7.187, 0.273, 19.36], [9.754, 3.59, 19.949], [7.142, 3.685, 19.912], [2.859, 5.467, 19.548], [0.58, 5.393, 21.798], [4.443, 0.122, 19.876], [1.482, 8.874, 13.98], [1.841, 7.237, 19.693], [0.58, 1.893, 21.8], [5.863, 0.01, 17.896], [4.501, 3.521, 19.902], [1.947, 0.172, 19.418], [0.912, 7.142, 23.61], [2.057, 8.891, 23.184], [9.968, 3.642, 22.086], [9.612, 8.935, 18.086], [8.602, 7.145, 23.559], [8.602, 0.143, 23.557], [9.915, 1.83, 18.069], [8.247, 8.92, 19.55], [4.72, 0.146, 22.082], [0.399, 0.007, 18.083], [5.831, 8.895, 21.794], [2.063, 2.19, 17.626], [8.552, 5.397, 21.6], [9.528, 5.27, 18.152], [7.058, 7.199, 19.816], [8.81, 1.827, 16.07], [8.419, 7.882, 12.177], [4.781, 6.748, 16.154], [3.031, 4.507, 15.866], [10.329, 3.766, 16.202], [1.23, 4.499, 14.673], [3.022, 8.49, 15.668], [8.539, 9.014, 15.822], [9.676, 0.134, 19.934], [3.791, 0.54, 10.628], [7.169, 0.408, 16.473], [6.876, 5.516, 17.932], [5.48, 4.02, 16.218], [3.436, 2.23, 15.885], [8.057, 3.418, 14.589], [1.278, 3.309, 11.68], [10.29, 0.097, 16.136], [8.371, 5.091, 16.117], [1.114, 0.566, 13.958]]}, "notes_on_the_results": {"known_limit": "Where our DFT code holds a lanthanide's 4f shell in the core, it uses pslibrary's PAW files with an added f projector. That projector was set by agreement with VASP, so a repeat in VASP isn't wholly independent. "}, "run_times": ["melt and quench of 2 cells with the learned potential PET-MAD, 64 runs (164 atoms): 2,799 to 5,466 s each on 4 vCPUs (AMD EPYC, Intel Xeon).", "r²SCAN relaxation in our DFT code, 128 runs (164 atoms): 192 to 1,588 s each on 16 vCPUs (AMD EPYC, Intel Xeon).", "HSE06 single point in our DFT code, 4 runs (164 atoms): 889 to 1,066 s each on 16 vCPUs (Intel Xeon)."]}